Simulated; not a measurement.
{"formula": "LaFeRu", "space_group": "Imma", "property": "magnetic ground state among collinear orders", "method": {"name": "r²SCAN", "program": "dft", "known_error": "On metals of V to Ni other than oxides and halides in our tests, it told rightly whether a magnet has a net moment or is an antiferromagnet in 82 of 96, made strong magnets' net moments 14% too large on average, and gave moments to 13 of 22 that have no magnetic order. Its competing phases and elements may have used any of our builds. Put on one zero, their energies agreed within 0.13 meV per atom in nine of ten, but about one magnetic run in fifty ended in another state."}, "notes": ["The moments are spins alone, and a site's is that within a sphere whose radius is about 0.4 of its atom's shortest bond.", "r²SCAN puts the magnetic metals Cr, Fe and Co too low in energy beside many of their compounds, so one that has been made can seem unstable, most of all where that element is among its competing phases.", "Plain r²SCAN's moments in the antiferromagnetic metals that we tested were about right where the measured ones are large, but 1 to 2 μB too high where those are about 2 μB or less. Plain r²SCAN also gives moments, small or large, to many metals that have no magnetic order."], "caution": "Some of these results are doubtful; see the notes after them.", "structure": {"cell": {"a": 5.151, "b": 5.756, "c": 7.477}, "sites": [["La", "4e", 0, 0.25, 0.6274], ["Fe", "4c", 0.25, 0.25, 0.25], ["Ru", "4a", 0, 0, 0]], "relaxed_in": "r²SCAN", "starting_structure": "a calculated one from the Alexandria database"}, "values": {"magnetic_order": "antiferromagnetic", "kind_of_order_is_decided_in_this_method": false, "net_moment_μB_per_formula_unit": 0.0, "site_moments_μB": {"La": [0.08, -0.08], "Fe": [2.94, -2.94], "Ru": [0.46, -0.46, 0.0]}, "list_of_orders": [{"order": "parallel spins", "energy_meV_per_magnetic_atom": 0}, {"order": "the ground state's order (spins opposed in none of the Fe–Fe pairs at 2.62 Å, half at 4.68 Å and all at 5.69 Å)", "energy_meV_per_magnetic_atom": 0.2}, {"order": "spins opposed in none of the Fe–Fe pairs at 2.62 Å, half at 4.68 Å and none at 5.69 Å", "energy_meV_per_magnetic_atom": 31}, {"order": "spins opposed in none of the Fe–Fe pairs at 2.62 Å, all at 4.68 Å and none at 5.69 Å", "energy_meV_per_magnetic_atom": 53}, {"order": "spins opposed in all of the Fe–Fe pairs at 2.62 Å, all at 4.68 Å and none at 5.69 Å", "energy_meV_per_magnetic_atom": 159}]}, "ground_state": {"method": "r²SCAN", "program": "dft", "energy_above_hull_meV_per_atom": 108}, "notes_on_the_results": {"notes": ["By their coarse meshes of k-points, the list's energies can be several meV off.", "The magnetic order is undecided, since the lowest states are too close to rank with confidence. One of them has a net moment of 2.8 μB per formula unit, and the values are for another. Spins are parallel out to 2.58 Å, and opposed in half of the Fe–Fe pairs at 4.72 Å and in none at 5.15 Å. The spins form alternating (011) layers, 4.6 Å apart.", "This is the lowest state found from 12 collinear starts. The list's distances and energies, per Fe, are from rougher runs with fewer k-points, on the structure relaxed from parallel spins. With the two compared states relaxed and with the full k-points, this state lies 3.4 meV per Fe below parallel spins. The list leaves out further states, from +94 up.", "In its magnetic order, a distortion shifts atoms by up to 0.01 Å, which is averaged out in the structure that is given."]}}